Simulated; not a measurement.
{"formula": "YMgZn5", "space_group": "Pnma", "property": "relaxed structure and formation energy", "method": {"name": "r²SCAN", "program": "dft", "known_error": "On alloys and other crystals with few anions or none in our tests, it missed measured formation enthalpies by 0.05 eV per atom and volumes by 1.5% on average. Its competing phases and elements may have used any of our builds. Put on one zero, their energies agreed within 0.13 meV per atom in nine of ten, but about one magnetic run in fifty ended in another state."}, "notes": ["A learned potential took the relaxation's first steps, and DFT finished it. No distortion of lower symmetry was looked for, except any that an order of spins or orbitals brings, so the crystal may be unstable against one.", "The hull is built from a list of measured and predicted phases of these elements, in the same method. Most of those were relaxed by a learned potential and then loosely by DFT, which in a few left the potential's cell as it was.", "In our tests the cohesive energies of 22 transition metals missed by 0.4 eV per atom on average, and a compound carries its elements' errors in proportion.", "The states at the Fermi level are averaged over about 0.1 eV.", "A label such as Zn1 counts that element's sites, in the structure's order.", "The formation energy is relative to hcp Y (ferromagnetic in r²SCAN, unlike the real metal; the moments lower that metal by about 40 meV per Y atom), hcp Mg and hcp Zn.", "Our list of phases has no other structure of this formula, so none was compared."], "structure": {"cell": {"a": 8.593, "b": 5.134, "c": 10.76}, "sites": [["Y", "4c", 0.2378, 0.25, 0.06], ["Mg", "4c", 0.3588, 0.25, 0.359], ["Zn", "4c", 0.0827, 0.25, 0.5199], ["Zn", "4c", 0.1981, 0.25, 0.7425], ["Zn", "4c", 0.4557, 0.25, 0.6019], ["Zn", "8d", 0.0651, 0.0079, 0.3119]], "relaxed_in": "r²SCAN", "before_relaxation": {"source": "a guess, made by putting other elements into another crystal's structure, and relaxing or resizing it with learned potentials", "space_group": "Pnma", "cell": {"a": 8.564, "b": 5.159, "c": 10.745}, "sites": [["Y", "4c", 0.2382, 0.25, 0.0607], ["Mg", "4c", 0.3593, 0.25, 0.36], ["Zn", "4c", 0.0832, 0.25, 0.5207], ["Zn", "4c", 0.1979, 0.25, 0.7433], ["Zn", "4c", 0.4544, 0.25, 0.6018], ["Zn", "8d", 0.0647, 0.0085, 0.3119]]}}, "values": {"formation_energy_eV_per_atom": -0.318, "energy_above_hull_meV_per_atom": 0, "cohesive_energy_eV_per_atom": 2.2, "band_gap_eV": 0.0, "states_at_fermi_level_per_eV_per_atom": 0.34, "unenhanced_sommerfeld_coefficient_mJ_per_K2_per_mol_of_atoms": 0.8, "density_g_per_cm3": 6.16, "volume_Å3_per_atom": 16.95, "magnetic_order": "none", "dimensions_of_bonding": 3, "is_polar": false, "nearest_neighbours_Å": {"Zn–Zn": 2.49, "Mg–Zn": 2.74, "Y–Zn": 2.99}, "neighbours": {"Y": "15 Zn at 2.99 to 3.43 Å and 4 Mg (1 at 3.37, 1 at 3.38 and 2 at 3.46 Å)", "Mg": "10 Zn at 2.74 to 3.05 Å and 4 Y (1 at 3.37, 1 at 3.38 and 2 at 3.46 Å)", "Zn1": "8 Zn (5 at 2.56 to 2.59, 2 at 2.97 and 1 at 3.32 Å), 1 Mg at 2.94 Å and 3 Y (2 at 3.03 and 1 at 3.09 Å)", "Zn2": "7 Zn at 2.54 to 2.69 Å, 2 Mg at 2.90 Å and 3 Y (2 at 3.28 and 1 at 3.43 Å) [icosahedron]", "Zn3": "5 Zn (4 at 2.63 to 2.68 and 1 at 3.32 Å), 3 Mg (1 at 2.74 and 2 at 3.05 Å) and 3 Y (1 at 2.99 and 2 at 3.09 Å)", "Zn4": "7 Zn at 2.49 to 2.69 Å, 2 Mg at 2.84 and 2.86 Å and 3 Y (1 at 3.33, 1 at 3.37 and 1 at 3.43 Å) [icosahedron]"}, "lowest_mixture_of_other_formulas": [{"formula": "YMgZn4", "space_group": "P6/mmm", "share_of_atoms": 0.571, "formation_energy_eV_per_atom": -0.326, "structure_is_from": "Alexandria"}, {"formula": "YZn5", "space_group": "P6/mmm", "share_of_atoms": 0.286, "formation_energy_eV_per_atom": -0.345, "structure_is_from": "the Materials Project"}, {"formula": "MgZn2", "space_group": "P6_3/mmc", "share_of_atoms": 0.143, "formation_energy_eV_per_atom": -0.165, "structure_is_from": "the Materials Project"}], "energy_above_that_mixture_meV_per_atom": -9}, "notes_on_the_results": {"notes": ["The relaxed crystal is itself among the listed phases, one built by analogy with a form of CaMgZn₅.", "No lower state came from starting with parallel or opposed spins."]}, "run_times": {"relaxation_and_ground_state": ["The learned potential PET-MAD, first guess at the structure, which DFT may not use (28 atoms): 17 s on 4 vCPUs (AMD EPYC).", "r²SCAN single point (28 atoms, 24 k-points, spin-polarised): 46 s on 4 vCPUs (Intel Xeon).", "r²SCAN single point, 10 runs: from 7 s (28 atoms, 72 k-points, light settings) to 71 s (28 atoms, 72 k-points, spin-polarised, light settings) on 16 vCPUs, summing to 5.8 min.", "r²SCAN relaxation, 2 runs (28 atoms): 35 s (200 k-points, 3 steps) and 45 s (90 k-points, 4 steps) on 16 vCPUs.", "r²SCAN single point with band energies (28 atoms, 96 k-points, bands at 116 k-points): 35 s on 16 vCPUs (AMD EPYC).", "Together these used 2.1 vCPU-hours."]}}